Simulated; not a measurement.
{"formula": "CaPd(BO3)2", "space_group": "R-3", "property": "band gap under pressure", "method": {"name": "r²SCAN, from cells of slightly less and more volume with the shape and atoms relaxed, at 0 K", "program": "dft", "known_error": "In our tests of r²SCAN on nine mostly stiff crystals without moments, the gap's dE/d ln V was on average 1.0 eV from the measured one and its dE/dP 7 meV per GPa, though a soft crystal's error per GPa can be many times that."}, "notes": ["The remaining notes are on the crystal's structure and ground state.", "In our tests on compounds of Rh, Ir, Pd, Pt or Au with oxygen or a halogen, the gap in r²SCAN was typically 30 to 50% narrower than HSE06's, which may itself be too wide."], "values": {"gap_slope_with_pressure_meV_per_GPa": 13.7, "gap_slope_with_log_volume_eV": -1.73, "least_direct_gap_slope_with_log_volume_eV": -2.29, "hydrostatic_bulk_modulus_GPa": 126}, "structure": {"cell": {"a": 4.777, "c": 16.016}, "sites": [["Ca", "3a", 0, 0, 0], ["Pd", "3b", 0, 0, 0.5], ["B", "6c", 0, 0, 0.2341], ["O", "18f", 0.0274, 0.2999, 0.2393]], "relaxed_in": "r²SCAN", "starting_structure": "a calculated one from the Open Quantum Materials Database"}, "ground_state": {"method": "r²SCAN", "program": "dft", "energy_above_hull_meV_per_atom": 20, "band_gap_eV": 2.14, "magnetic_order": "none"}, "notes_on_the_results": {"notes": ["With 2% less and more volume (steps of 0.02 in ln V), and the shape and atoms relaxed, the pressure changes by +2.64 and −2.40 GPa, which is a bulk modulus of 126 GPa. Each 1% of volume changes a by 0.19% and c by 0.62%.", "The r²SCAN gap changes by +35 meV when squeezed and by −34 meV when stretched, so dE/d ln V is −1.73 eV and dE/dP is 13.7 meV per GPa.", "The least direct gap changes by +46 meV when squeezed and by −46 meV when stretched, so its dE/d ln V is −2.29 eV and its dE/dP is 18.1 meV per GPa."]}, "run_times": {"this_property": ["r²SCAN relaxation in a fixed cell, 5 runs (10 atoms, 432 k-points): from 5 s (2 steps) to 11 s (4 steps) on 16 vCPUs, summing to 37 s.", "r²SCAN single point with band energies, 3 runs (10 atoms, bands at 54 k-points): from 19 s (100 k-points) to 21 s (98 k-points) on 4 vCPUs (Intel Xeon), summing to 60 s.", "Together these used 14 vCPU-minutes."]}}